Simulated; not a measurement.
{"formula": "Au2CdAt4", "space_group": "I-42m", "property": "effective masses", "method": {"name": "r²SCAN+rVV10 without spin–orbit coupling or phonons, as the bare bands' conductivity masses, averaged over each edge's carriers at 300 K", "program": "The DFT code and BoltzTraP2 26.3.1", "known_error": "In our tests on two lead chalcogenides, of whose gaps spin–orbit coupling takes much, masses without it were about four times the measured ones or more."}, "notes": ["A carrier's mass is the harmonic mean over directions.", "The distance to the next band is the least at one k-point, among the states within 0.1 eV of the edge.", "Spin–orbit coupling splits a degenerate valence top, and can make the holes' density-of-states mass lighter.", "The remaining notes are on the crystal's structure and ground state.", "Nearly all the compounds of At from which the hull is built are copies of like elements' compounds, so a missing competing phase is likelier than usual.", "Spin–orbit coupling, left out unless a result names it, is strong in At. In our r²SCAN tests it raised four astatides' formation energies by 0.2 eV per At atom, lowered KAtF₄'s by as much, and narrowed the astatides' gaps by up to 0.9 eV.", "With spin–orbit coupling a gap in r²SCAN+rVV10 is usually too narrow, so it needn't be nearer the real one than the gap without."], "caution": "Some of these results are doubtful; see the notes after them.", "values": {"electron_mass_mₑ": 0.07, "electron_masses_by_direction_mₑ": {"in the ab plane": 0.061, "along c": 0.1}, "electron_density_of_states_mass_mₑ": 0.064, "effective_density_of_conduction_states_at_300_K_per_cm3": 4e+17, "conduction_bottom_at": "Γ", "distance_to_the_next_conduction_band_eV": 1.91, "hole_mass_mₑ": 0.67, "hole_masses_by_direction_mₑ": {"in the ab plane": 0.61, "along c": 0.82}, "hole_density_of_states_mass_mₑ": 1.2, "effective_density_of_valence_states_at_300_K_per_cm3": 3.1e+19, "valence_top_at": "Γ", "distance_to_the_next_valence_band_eV": 0.0}, "structure": {"cell": {"a": 6.533, "c": 12.466}, "sites": [["Au", "4d", 0, 0.5, 0.25], ["Cd", "2a", 0, 0, 0], ["At", "8i", 0.2269, 0.2269, 0.3841]], "relaxed_in": "r²SCAN+rVV10", "starting_structure": "a guess, made by putting other elements into a known structure and scaling its cell"}, "ground_state": {"method": "r²SCAN+rVV10", "program": "dft", "energy_above_hull_meV_per_atom": 151, "magnetic_order": "none"}, "notes_on_the_results": {"notes": ["Spin–orbit coupling, which is left out, takes much of HSE06's gap, so the real masses may be far from these, and even several times lighter.", "Two bands meet at the valence top, to within 5 meV.", "With spin–orbit coupling HSE06 leaves little or no gap, so the real crystal may be a semimetal without these band edges.", "The remaining notes are on the crystal's structure and ground state.", "In r²SCAN+rVV10, a gap as narrow as this crystal's is often half the real one, or less."]}, "run_times": {"this_property": ["r²SCAN+rVV10 single point with band energies (7 atoms, 5×5×5 k-mesh, bands at 27 k-points): 61 s on 4 vCPUs (Intel Xeon).", "r²SCAN+rVV10 single point with band energies, 5 runs (7 atoms, 5×5×5 k-mesh): from 15 s (bands at 126 k-points) to 97 s (bands at 320 k-points) on 16 vCPUs, summing to 3.0 min.", "BoltzTraP2, band interpolation and Boltzmann transport (7 atoms, 4 bands, 479 irreducible k-points): 9 s on 4 vCPUs (AMD EPYC).", "Together these used 53 vCPU-minutes."]}}